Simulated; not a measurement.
{"formula": "V4CrIr5", "space_group": "P4/mmm", "property": "magnetic ground state among collinear orders", "method": {"name": "r²SCAN", "program": "dft", "known_error": "On metals of V to Ni other than oxides and halides in our tests, it told rightly whether a magnet has a net moment or is an antiferromagnet in 82 of 96, made strong magnets' net moments 14% too large on average, and gave moments to 13 of 22 that have no magnetic order. Its competing phases and elements may have used any of our builds. Put on one zero, their energies agreed within 0.13 meV per atom in nine of ten, but about one magnetic run in fifty ended in another state."}, "notes": ["The moments are spins alone, and a site's is that within a sphere whose radius is about 0.4 of its atom's shortest bond.", "A label such as V1 counts that element's sites, in the structure's order.", "The values with spin–orbit coupling rest on a further run, with no atom moved and the spins started along c. All the others leave it out.", "r²SCAN puts the magnetic metals Cr, Fe and Co too low in energy beside many of their compounds, so one that has been made can seem unstable, most of all where that element is among its competing phases.", "Plain r²SCAN's moments in the antiferromagnetic metals that we tested were about right where the measured ones are large, but 1 to 2 μB too high where those are about 2 μB or less. Plain r²SCAN also gives moments, small or large, to many metals that have no magnetic order."], "caution": "Some of these results are doubtful; see the notes after them.", "structure": {"cell": {"a": 2.74, "c": 18.199}, "sites": [["V", "2g", 0, 0, 0.2004], ["V", "2g", 0, 0, 0.4001], ["Cr", "1a", 0, 0, 0], ["Ir", "1d", 0.5, 0.5, 0.5], ["Ir", "2h", 0.5, 0.5, 0.1029], ["Ir", "2h", 0.5, 0.5, 0.3004]], "relaxed_in": "r²SCAN", "starting_structure": "a calculated one from the Alexandria database"}, "values": {"magnetic_order": "antiferromagnetic", "kind_of_order_is_decided_in_this_method": true, "net_moment_μB_per_formula_unit": 0.0, "site_moments_μB": {"V1": [0.16, -0.16], "Cr": [2.67, -2.67]}, "with_spin_orbit": {"sizes_of_spin_moments_μB": {"V": {"from": 0.01, "to": 0.16}, "Cr": 2.67}}, "without_it_on_the_same_k_points": {"sizes_of_spin_moments_μB": {"V": {"from": 0.0, "to": 0.17}, "Cr": 2.67}}, "list_of_orders": [{"order": "the ground state's order (spins opposed in all of the Cr–Cr pairs at 2.74 Å and half at 18.16 Å)", "energy_meV_per_magnetic_atom": -212}, {"order": "spins opposed in all of the Cr–Cr pairs at 2.74 Å and all at 18.16 Å", "energy_meV_per_magnetic_atom": -210}, {"order": "spins opposed in all of the Cr–Cr pairs at 2.74 Å and none at 18.16 Å", "energy_meV_per_magnetic_atom": -205}, {"order": "spins opposed in half of the Cr–Cr pairs at 2.74 Å and none at 18.16 Å", "energy_meV_per_magnetic_atom": -171}, {"order": "parallel spins", "energy_meV_per_magnetic_atom": 0}]}, "ground_state": {"method": "r²SCAN", "program": "dft", "energy_above_hull_meV_per_atom": 43}, "notes_on_the_results": {"notes": ["By their coarse meshes of k-points, the list's energies can be several meV off.", "Spins are opposed in all of the Cr–Cr pairs at 2.74 Å and in none at 3.87 Å.", "This is the lowest state found from ten collinear starts. The list's distances and energies, per Cr, are from rougher runs with fewer k-points, on the structure relaxed from parallel spins. With the two compared states relaxed and with the full k-points, this state lies 242 meV per Cr below parallel spins. The list leaves out further states, from −105 up."]}}